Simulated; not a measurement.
{"formula": "ScMg3In", "space_group": "R3m", "property": "orbital make-up of the electronic states", "method": {"name": "r²SCAN, with Löwdin's projections of the states", "program": "our DFT code", "known_error": "In our tests on 61 crystals, our DFT code and VASP agreed within 0.05 eV on a centre and 1 point on a share nine times in ten, but another choice of orbitals often changes a share by 10 to 60% of itself, and typically moves a centre by 0.1 eV, or by 0.3 for an early metal's d and 0.7 for a metal's p."}, "notes": ["Our DFT code projects the states on free atoms' orbitals, made orthogonal by Löwdin's method, and our own script averages over energy, so counts and shares are approximate.", "A shell's centre is the mean energy of the middle 80% of its filled states, over all its element's atoms, and its marks are the means around their 10% and 90% points. Its count includes its share of the bonds, so a formally empty shell has one too.", "Energies are from the Fermi level, and states are counted down to −17 eV. A shell may have gaps between its marks, so its centre is a mean and needn't be a level. Weight in a distant band can pull a mark far out, and the centre too.", "Densities of states are of both spins, and are converged to about 5%, except beside narrow peaks and in dips. Those at the Fermi level are averaged over about 0.1 eV, so beside a steep edge they take in its tail.", "The rest of the states lies in shells that aren't named, such as most elements' outer s, or in no orbital, as between the atoms. Most metals' empty p shells aren't projected on, so their neighbours' counts and shares take in part of that weight.", "The d shell of Sc is wide enough to take in part of the neighbours' states, so its weight in the filled states and at the Fermi level can be too high.", "These states are calculated without spin–orbit coupling, which would split In 5p."], "values": {"filled_shells": {"Sc 3d": {"electrons_per_atom": 2.1, "centre_eV": -1.23, "lower_mark_eV": -3.7, "upper_mark_eV": -0.1}, "In 5s": {"electrons_per_atom": 1.5, "centre_eV": -5.89, "lower_mark_eV": -7.4, "upper_mark_eV": -2.6}, "In 5p": {"electrons_per_atom": 3.4, "centre_eV": -2.51, "lower_mark_eV": -4.6, "upper_mark_eV": -0.8}}, "states_at_the_fermi_level_per_eV_per_atom": 0.67, "mean_states_per_eV_per_atom_in_ranges_from_the_fermi_level": {"−1.5 to 0 eV": 0.51, "−0.3 to 0 eV": 0.62, "0 to 0.3 eV": 0.6, "0 to 1.5 eV": 0.74}, "shares_at_the_fermi_level_percent": {"Sc 3d": 50, "In 5p": 14, "In 5s": 1, "the rest": 35}, "states_at_the_fermi_level_per_eV_per_atom_of_its_element": {"Sc 3d": 1.69, "In 5s": 0.02, "In 5p": 0.46}}, "structure": {"cell": {"a": 4.921, "c": 16.123}, "sites": [["Sc", "3a", 0, 0, 0], ["Mg", "3a", 0, 0, 0.2031], ["Mg", "3a", 0, 0, 0.5883], ["Mg", "3a", 0, 0, 0.7947], ["In", "3a", 0, 0, 0.3928]], "relaxed_in": "r²SCAN", "starting_structure": "a calculated one from the Alexandria database"}, "ground_state": {"method": "r²SCAN", "program": "our DFT code", "energy_above_hull_meV_per_atom": 106, "magnetic_order": "none"}, "notes_on_the_results": {"notes": ["Within 1.5 eV of the Fermi level the density of states, per eV and atom and averaged over about 0.1 eV, is highest (1.53) at +1.40 eV. Within 1.5 eV of the Fermi level it is lowest (0.34) at +0.70 eV.", "The remaining notes are on the crystal's structure and ground state.", "The crystal's relaxation began in space group Cm with 5 atoms in the primitive cell, and ended within 0.03 Å of the higher symmetry of space group R3m."]}, "run_times": {"this_property": ["Our DFT code, r²SCAN single point with density of states (5 atoms, 567 k-points, 3,072-point k-mesh for the density of states): 27 s on 16 vCPUs (AMD EPYC)."]}}